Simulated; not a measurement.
{"formula": "Cs3Sm2TbSe6", "space_group": "C2/m", "property": "relaxed structure and formation energy", "method": {"name": "r²SCAN+rVV10", "program": "our DFT code"}, "notes": ["A learned potential took the relaxation's first steps, and DFT finished it. No distortion of lower symmetry was looked for, except any that an order of spins or orbitals brings, so the crystal may be unstable against one.", "The hull is built from a list of measured and predicted phases of these elements, in the same method. Most of those were relaxed by a learned potential and then loosely by DFT, which in a few left the potential's cell as it was.", "A label such as Cs1 counts that element's sites, in the structure's order.", "The formation energy is relative to bcc Cs, rhombohedral Sm, hcp Tb (taken without spin, though weak 5d moments would lower that metal by about 20 meV per atom in r²SCAN with 4f frozen) and trigonal Se.", "Our list of phases has no other structure of this formula, so none was compared.", "Sm and Tb are calculated as trivalent, with their 4f electrons held in the core, so those moments and levels are left out. Their PAW files are pslibrary's, regenerated with an added f projector that was set by agreement with VASP.", "Holding 4f in the core leaves false steps in formation energy from one lanthanide to the next. The energy above the hull mostly cancels these steps. A frozen 4f shell overstates the lanthanides' contraction. In our r²SCAN tests against measured cells, insulators' volumes were typically 2% too large with Pr or Nd and 1 to 2% too small with Dy to Tm, against 0.5% too large with Y, La or Lu. Sm's empty 4f level may really lie below the conduction band, and narrow the gap.", "The gap in r²SCAN+rVV10 is usually too narrow, unless a real 4f level lies inside it."], "values": {"formation_energy_eV_per_atom": -2.041, "energy_above_hull_meV_per_atom": 2, "band_gap_eV": 2.07, "gap_is_direct": false, "least_direct_gap_eV": 2.46, "density_g_per_cm3": 5.62, "volume_Å3_per_atom": 32.83, "magnetic_order_without_4f_moments": "none", "dimensions_of_bonding": 3, "is_polar": false, "nearest_neighbours_Å": {"Tb–Se": 2.9, "Sm–Se": 2.94, "Cs–Se": 3.56}, "neighbours": {"Cs1": "6 Se (4 at 3.56 and 2 at 3.59 Å)", "Cs2": "6 Se (2 at 3.56, 2 at 3.57 and 2 at 3.59 Å)", "Sm": "6 Se at 2.94 Å [SmSe₆ octahedron, angles 85 to 94°]", "Tb": "6 Se at 2.90 Å [TbSe₆ octahedron, angles 87 to 93°]", "Se1": "1 Tb at 2.90 Å, 2 Sm at 2.94 Å and 3 Cs (2 at 3.57 and 1 at 3.59 Å)", "Se2": "1 Tb at 2.90 Å, 2 Sm at 2.94 Å and 3 Cs (2 at 3.56 and 1 at 3.59 Å)"}, "lowest_mixture_of_other_formulas": [{"formula": "CsSmSe2", "space_group": "R-3m", "share_of_atoms": 0.667, "formation_energy_eV_per_atom": -2.04, "structure_is_by_analogy": true}, {"formula": "CsTbSe2", "space_group": "P6_3/mmc", "share_of_atoms": 0.333, "formation_energy_eV_per_atom": -2.048, "structure_is_by_analogy": true}], "energy_above_that_mixture_meV_per_atom": 2}, "structure": {"cell": {"a": 7.391, "b": 12.807, "c": 8.68, "beta": 106.48}, "sites": [["Cs", "2a", 0, 0, 0], ["Cs", "4g", 0, 0.3322, 0], ["Sm", "4h", 0, 0.1666, 0.5], ["Tb", "2d", 0, 0.5, 0.5], ["Se", "4i", 0.2339, 0, 0.6897], ["Se", "8j", 0.2276, 0.3353, 0.6891]], "relaxed_in": "r²SCAN+rVV10", "before_relaxation": {"source": "a calculated one from the Alexandria database", "space_group": "C2/m", "cell": {"a": 7.5, "b": 12.989, "c": 8.757, "beta": 106.59}, "sites": [["Cs", "2a", 0, 0, 0], ["Cs", "4g", 0, 0.3324, 0], ["Sm", "4h", 0, 0.1666, 0.5], ["Tb", "2d", 0, 0.5, 0.5], ["Se", "4i", 0.2334, 0, 0.6881], ["Se", "8j", 0.2272, 0.3353, 0.6877]]}}, "notes_on_the_results": {"notes": ["Through its 6 Se, Sm shares edges with 3 Sm and 3 Tb. Through its 6 Se, Tb shares edges with 6 Sm. That count leaves out Cs.", "No moments survive from a start with parallel spins.", "The band gap is indirect, from Γ to the zone-boundary point k = (0.5, 0.5, −0.5). The least direct gap lies at a point near k = (0.51, 0.3, −0.45). Here k is in the reciprocal axes of the conventional cell."], "on_the_method": {"known_error": "On compounds with a large volume per atom in our tests, it missed measured formation enthalpies by 0.06 eV per atom and volumes by 1.7% on average. Its competing phases and elements may have used any of our builds. Put on one zero, their energies agreed within 0.13 meV per atom in nine of ten, but about one magnetic run in fifty ended in another state."}}, "run_times": {"relaxation_and_ground_state": ["The learned potential PET-OMat, first guess at the structure, which DFT may not use (12 atoms): 8 s on 4 vCPUs (AMD EPYC).", "Our DFT code, r²SCAN+rVV10 single point (12 atoms, 3×3×3 k-mesh, spin-polarised): 43 s on 4 vCPUs (Intel Xeon).", "Our DFT code, r²SCAN+rVV10 single point (12 atoms, 100 k-points): 13 s on 16 vCPUs (Intel Xeon).", "Our DFT code, r²SCAN+rVV10 relaxation (12 atoms, 3×3×3 k-mesh, 4 steps): 7 s on 16 vCPUs (Intel Xeon).", "Our DFT code, r²SCAN+rVV10 single point with band energies, 3 runs (12 atoms, 3×3×3 k-mesh): from 15 s (bands at 51 k-points) to 19 s (bands at 52 k-points) on 16 vCPUs (Intel Xeon), summing to 50 s.", "Together these used 22 vCPU-minutes."]}}